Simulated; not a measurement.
{"formula": "Ca12Bi4N3S", "space_group": "Im-3m", "property": "orbital make-up of the electronic states", "method": {"name": "r²SCAN+rVV10, with Löwdin's projections of the states", "program": "our DFT code", "known_error": "In our tests on 61 crystals, our DFT code and VASP agreed within 0.05 eV on a centre and 1 point on a share nine times in ten, but another choice of orbitals often changes a share by 10 to 60% of itself, and typically moves a centre by 0.1 eV, or by 0.3 for an early metal's d and 0.7 for a metal's p."}, "notes": ["Our DFT code projects the states on free atoms' orbitals, made orthogonal by Löwdin's method, and our own script averages over energy, so counts and shares are approximate.", "A shell's centre is the mean energy of the middle 80% of its filled states, over all its element's atoms, and its marks are the means around their 10% and 90% points. Its count includes its share of the bonds, so a formally empty shell has one too.", "What a shell has below the lowest energy that is counted, as in the 2s bands of N, O and F, is left out, so its count can be short.", "Energies are from the Fermi level, and states are counted down to −12 eV, or −17 for Bi 6s. A shell may have gaps between its marks, so its centre is a mean and needn't be a level. Weight in a distant band can pull a mark far out, and the centre too.", "Densities of states are of both spins, and are converged to about 5%, except beside narrow peaks and in dips. Those at the Fermi level are averaged over about 0.1 eV, so beside a steep edge they take in its tail.", "The rest of the states lies in shells that aren't named, such as most elements' outer s, or in no orbital, as between the atoms. Most metals' empty p shells aren't projected on, so their neighbours' counts and shares take in part of that weight.", "The empty d shell of Ca is projected on for the shares, and not for the counts.", "The d shell of Ca is wide enough to take in part of the neighbours' states, so its weight at the Fermi level can be too high.", "These states are calculated without spin–orbit coupling, which would split Bi 6p."], "values": {"filled_shells": {"Bi 6s": {"electrons_per_atom": 1.8, "centre_eV": -11.75, "lower_mark_eV": -11.9, "upper_mark_eV": -11.5}, "Bi 6p": {"electrons_per_atom": 4.9, "centre_eV": -3.25, "lower_mark_eV": -4.4, "upper_mark_eV": -2.5}, "N 2p": {"electrons_per_atom": 4.9, "centre_eV": -3.37, "lower_mark_eV": -4.4, "upper_mark_eV": -2.8}, "S 3p": {"electrons_per_atom": 5.4, "centre_eV": -5.44, "lower_mark_eV": -5.7, "upper_mark_eV": -3.7}}, "states_at_the_fermi_level_per_eV_per_atom": 0.15, "mean_states_per_eV_per_atom_in_ranges_from_the_fermi_level": {"−1.5 to 0 eV": 0.033, "−0.3 to 0 eV": 0.12, "0 to 0.3 eV": 0.22, "0 to 1.5 eV": 0.84}, "shares_at_the_fermi_level_percent": {"Ca 3d": 75, "Bi 6p": 3, "Bi 6s": 3, "the rest": 18}, "states_at_the_fermi_level_per_eV_per_atom_of_its_element": {"Ca 3d": 0.19, "Bi 6s": 0.02, "Bi 6p": 0.024, "N 2p": 0.004, "S 3p": 0.002}}, "structure": {"cell": {"a": 9.944}, "sites": [["Ca", "12d", 0.25, 0, 0.5], ["Ca", "12e", 0.2692, 0, 0], ["Bi", "8c", 0.25, 0.25, 0.25], ["N", "6b", 0, 0.5, 0.5], ["S", "2a", 0, 0, 0]], "relaxed_in": "r²SCAN+rVV10", "starting_structure": "a calculated one from the Alexandria database"}, "ground_state": {"method": "r²SCAN+rVV10", "program": "our DFT code", "energy_above_hull_meV_per_atom": 36, "magnetic_order": "none"}, "notes_on_the_results": {"notes": ["Within 1.5 eV of the Fermi level the density of states, per eV and atom and averaged over about 0.1 eV, is highest (1.44) at +1.20 eV. Unaveraged, it is under 0.002, as in a gap or a very light band, from about −1.65 to −0.65 eV.", "The remaining notes are on the crystal's structure and ground state.", "The ground state's Fermi level lies about 0.7 eV above a gap of about 1.0 eV, with 1 electron between them for every 20 atoms."]}, "run_times": {"this_property": ["Our DFT code, r²SCAN+rVV10 single point with density of states, 2 runs (20 atoms, 5×5×5 k-mesh, 10×10×10 k-mesh for the density of states): 21 to 30 s each on 16 vCPUs.", "Of these, the runs added for the analysis of the shells (methods run: r²SCAN+rVV10) used 5.6 vCPU-minutes.", "Of these, the runs added for the analysis of the Fermi level (methods run: r²SCAN+rVV10) used 8.0 vCPU-minutes.", "A calculation may also rest on runs that weren't added for it."]}}